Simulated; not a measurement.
{"formula": "La6Zn2In", "space_group": "Immm", "property": "plasma frequency and Fermi velocity", "method": {"name": "r²SCAN", "program": "The DFT code and BoltzTraP2 26.3.1", "known_error": "In our tests on 28 metals, its plasma frequencies missed the measured ones by 13% in the median and were mostly too high, most of all in the magnets Fe and FeSn, at 1.7 and 2.6 times the measured."}, "notes": ["BoltzTraP2 interpolated the bands from 3187 irreducible k-points. The sums over the Fermi surface are at 300 K, without spin–orbit coupling. The plasma frequency is Drude's, unscreened. All electrons are taken to have one mean free path λ, which isn't calculated. Correlations that make electrons heavier are left out."], "values": {"plasma_frequency_eV": 1.81, "rms_fermi_velocity_1e5_m_per_s": 1.9, "resistivity_times_mean_free_path_1e-16_ohm_m2": 30.7, "lowest_plasma_frequency_eV": 1.67, "highest_plasma_frequency_eV": 1.95, "resistivity_times_mean_free_path_along_best_axis_1e-16_ohm_m2": 26.6, "resistivity_times_mean_free_path_along_worst_axis_1e-16_ohm_m2": 35.3}, "structure": {"cell": {"a": 10.278, "b": 10.225, "c": 10.875}, "sites": [["La", "8l", 0, 0.2179, 0.1861], ["La", "8m", 0.2945, 0, 0.2399], ["La", "8n", 0.3115, 0.2743, 0], ["Zn", "4e", 0.1288, 0, 0], ["Zn", "4i", 0, 0, 0.3812], ["In", "2b", 0, 0.5, 0.5], ["In", "2d", 0.5, 0, 0.5]], "relaxed_in": "r²SCAN", "starting_structure": "a calculated one from the Alexandria database"}, "ground_state": {"method": "r²SCAN", "program": "dft", "energy_above_hull_meV_per_atom": 59, "magnetic_order": "none"}, "notes_on_the_results": {"notes": ["The plasma frequency is 1.95 eV along a, 1.78 along b and 1.67 along c, with a root mean square of 1.81. On their own k-mesh, these sums have 1.10 states per eV and atom at the Fermi level.", "The resistivity times λ is 26.6 × 10⁻¹⁶ Ω m² along a, 31.5 along b and 35.3 along c, with a harmonic mean of 30.7."]}, "run_times": {"this_property": ["r²SCAN single point with band energies, 13 runs (18 atoms, 96 k-points): from 30 s (bands at 27 k-points) to 6.5 min (bands at 1,062 k-points) on 16 vCPUs, summing to 28 min.", "BoltzTraP2, band interpolation and Boltzmann transport, 5 runs (18 atoms): from 5 s (15 bands, 27 irreducible k-points) to 15 s (16 bands, 1,166 irreducible k-points) on 4 vCPUs (AMD EPYC), summing to 37 s.", "BoltzTraP2, band interpolation and Boltzmann transport (18 atoms, 16 bands, 3,187 irreducible k-points): 45 s on 32 vCPUs (AMD EPYC).", "Together these used 7.9 vCPU-hours."]}}